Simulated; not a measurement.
{"formula": "Sr8La3Ru3O21", "space_group": "P1", "property": "band gap", "method": {"name": "HSE06, without phonons or spin–orbit coupling", "program": "dft", "known_error": "In our one test on a magnet of a 4d or 5d metal HSE06's gap was about 2 eV wider than the measured one, and in 44 magnetic insulators of 3d metals it missed by 0.7 eV on average."}, "notes": ["Whether the gap is direct is judged in the zone of the magnetic cell, which is twice as large as the crystal's primitive cell and folds its bands.", "The remaining notes are on the crystal's structure and ground state.", "r²SCAN can choose the wrong magnetic order, or give one to a crystal that really has none."], "caution": "Some of these results are doubtful; see the notes after them.", "values": {"band_gap_eV": 0.88, "gap_type": "direct", "least_direct_gap_eV": 0.88}, "structure": {"cell": {"a": 5.739, "b": 6.909, "c": 14.63, "alpha": 98.82, "beta": 89.89, "gamma": 114.1}, "sites": [["Sr", "1a", 0, 0, 0], ["Sr", "1a", 0.0291, 0.0361, 0.7605], ["Sr", "1a", 0.3103, 0.5537, 0.9391], ["Sr", "1a", 0.3531, 0.6836, 0.4125], ["Sr", "1a", 0.4359, 0.8164, 0.1535], ["Sr", "1a", 0.6587, 0.3189, 0.3351], ["Sr", "1a", 0.7603, 0.4546, 0.7897], ["Sr", "1a", 0.9678, 0.8881, 0.2753], ["La", "1a", 0.1077, 0.1804, 0.53], ["La", "1a", 0.3784, 0.7146, 0.6678], ["La", "1a", 0.6818, 0.3557, 0.0803], ["Ru", "1a", 0.1737, 0.3471, 0.212], ["Ru", "1a", 0.5096, 0.0114, 0.876], ["Ru", "1a", 0.8579, 0.6735, 0.5395], ["O", "1a", 0.0595, 0.5632, 0.2541], ["O", "1a", 0.1786, 0.2811, 0.3377], ["O", "1a", 0.161, 0.3535, 0.6835], ["O", "1a", 0.1552, 0.793, 0.8584], ["O", "1a", 0.1498, 0.4174, 0.0858], ["O", "1a", 0.2196, 0.8768, 0.55], ["O", "1a", 0.2711, 0.1207, 0.1578], ["O", "1a", 0.4084, 0.2448, 0.9189], ["O", "1a", 0.4198, 0.9486, 0.3198], ["O", "1a", 0.5175, 0.9618, 0.003], ["O", "1a", 0.4913, 0.4914, 0.5267], ["O", "1a", 0.5293, 0.5397, 0.2328], ["O", "1a", 0.4882, 0.0677, 0.7512], ["O", "1a", 0.6169, 0.7759, 0.8262], ["O", "1a", 0.7742, 0.9148, 0.596], ["O", "1a", 0.743, 0.6756, 0.0554], ["O", "1a", 0.9014, 0.6497, 0.6629], ["O", "1a", 0.8241, 0.1417, 0.1902], ["O", "1a", 0.8701, 0.2293, 0.8944], ["O", "1a", 0.8361, 0.7684, 0.4259], ["O", "1a", 0.9345, 0.4409, 0.4906]], "relaxed_in": "r²SCAN", "starting_structure": "a calculated one from the Materials Project"}, "ground_state": {"method": "r²SCAN", "program": "dft", "energy_above_hull_meV_per_atom": 33, "band_gap_eV": 0.12, "magnetic_order": "antiferromagnetic"}, "notes_on_the_results": {"notes": ["HSE06 can hold up moments and open a false gap in a compound of a 4d or 5d metal that is really a metal, as many ruthenates and molybdates are.", "The remaining notes are on the crystal's structure and ground state.", "The crystal's relaxation moved far from the starting structure.", "The ground state leaves out spin–orbit coupling, which is strong on Ru, and can change or remove the moments, and with them the order and any gap."]}, "run_times": {"this_property": ["HSE06 single point with band energies, 3 runs (70 atoms, 6 k-points, spin-polarised): from 3.0 min (bands at 3 k-points) to 6.0 min (bands at 7 k-points) on 32 vCPUs (AMD EPYC), summing to 13 min.", "PBEsol+U single point, 6 runs (70 atoms, 4 k-points, spin-polarised): 20 to 26 s each on 16 vCPUs (AMD EPYC), summing to 2.3 min.", "PBEsol+U search for the lowest filling of the orbitals (70 atoms, 4 k-points, spin-polarised, light settings): 7.7 min on 16 vCPUs (AMD EPYC).", "Together these used 9.4 vCPU-hours."]}}